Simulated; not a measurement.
{"formula": "Pb7O4(BO3)Br3", "space_group": "C2/c", "property": "a calculation that gave no result", "of": "a U for most anions' p and metals' d shells, and the gap", "method": {"name": "ACBN0, starting from the crystal as relaxed in r²SCAN", "program": "Octopus 16.4", "in_general": "ACBN0 gives most anions' p shells and most metals' filled or filling d shells a U, from their Hartree–Fock energy, self-consistently in PBEsol without spin–orbit coupling. Its orbitals aren't orthogonalised, which can change gaps by 1 eV. A magnet starts from its ground state's order, and its orbitals' states aren't searched. On 67 crystals, four magnetic, our tests missed measured gaps by 0.5 eV on average, and by up to 2.4. Our own scripts read the gaps from them."}, "notes": ["Its times may leave out other runs that it had begun."], "structure": {"cell": {"a": 16.476, "b": 8.943, "c": 21.545, "beta": 98.27}, "sites": [["Pb", "8f", 0.0316, 0.1526, 0.9477], ["Pb", "8f", 0.0387, 0.2394, 0.1138], ["Pb", "8f", 0.1109, 0.461, 0.5147], ["Pb", "8f", 0.115, 0.368, 0.6816], ["Pb", "8f", 0.1424, 0.2312, 0.283], ["Pb", "8f", 0.1885, 0.0654, 0.5773], ["Pb", "8f", 0.2315, 0.1677, 0.8543], ["B", "8f", 0.2173, 0.0039, 0.7143], ["O", "8f", 0.0155, 0.3468, 0.0187], ["O", "8f", 0.065, 0.0445, 0.0496], ["O", "8f", 0.1019, 0.2614, 0.5884], ["O", "8f", 0.1424, 0.4222, 0.1234], ["O", "8f", 0.1901, 0.1066, 0.1717], ["O", "8f", 0.2289, 0.031, 0.2776], ["O", "8f", 0.2317, 0.1463, 0.6945], ["Br", "4c", 0.25, 0.25, 0], ["Br", "4e", 0, 0.9641, 0.25], ["Br", "8f", 0.0737, 0.4627, 0.8491], ["Br", "8f", 0.1694, 0.1397, 0.4152]], "relaxed_in": "r²SCAN", "starting_structure": "a measured one from the Crystallography Open Database"}, "notes_on_the_results": {"notes": ["The calculation was stopped at our limit on time or memory, which doesn't show that ACBN0 fails here."]}, "run_times": {"this_calculation": ["Octopus, PBEsol ACBN0 self-consistent DFT+U ground state, unfinished (72 atoms, 2×2×2 k-mesh, 56×56×128 real-space grid): 61 s on 60 vCPUs (Intel Xeon)."]}}